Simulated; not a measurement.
{"formula": "CuZn2GaSe4", "space_group": "I-42m", "property": "point defect", "of": {"defect": "Fe on Zn's site"}, "method": {"name": "DD-RSH-CAM supercell at one k-point, with the atoms held where r²SCAN left them after a search in PBEsol, and corrected for its size", "program": "VASP 6.6.1, with our DFT code for the band gap and the permittivities, and pydefect 0.10.1 for the correction", "known_error": "Only four levels of V to Ni in semiconductors were checked, which were 0.5 eV from measured ones on average and up to 1.2."}, "notes": ["Charges from +2 to −2 were calculated, in a supercell of 48 atoms whose images lie 10.5 Å apart. There, at one mean-value k-point, away from Γ, VASP relaxed 24 defect structures with PBEsol, and then, with r²SCAN, the best at each charge that the defect held. A relaxation stops, often at its first step in the second functional, once it is predicted to gain under 4 meV more in the first or 8 meV in the second, and that gain is counted. One that runs out of steps may have up to 50 meV left. The size correction (after Kumagai and Oba) uses a static permittivity of 10.3 to 10.5 by axis.", "Where Fe has a partly filled d or f shell, its levels are less sure, since its structures and spins come from semilocal functionals, and a hybrid too can misplace such a shell.", "An electron that might trap itself beside it wasn't sought. Only the nearest neighbours are listed, so longer bonds may be left out.", "The remaining notes are on the crystal's structure and ground state.", "r²SCAN puts Cu's and Ag's filled d levels too high, so such a compound's gap is typically 0.6 to 1.1 eV too narrow, and can close."], "caution": "Some of these results are doubtful; see the notes after them.", "structure": {"cell": {"a": 5.641, "c": 11.197}, "sites": [["Cu", "2a", 0, 0, 0], ["Zn", "4d", 0, 0.5, 0.25], ["Ga", "2b", 0, 0, 0.5], ["Se", "8i", 0.2492, 0.2492, 0.1226]], "relaxed_in": "r²SCAN", "starting_structure": "a calculated one from the Materials Project"}, "values": {"host_band_gap_eV": 2.43, "stable_charges": [1, 0], "transition_levels": [{"charges": "+1/0", "above_valence_band_eV": 0.03, "below_conduction_band_eV": 2.4}]}, "ground_state": {"method": "r²SCAN", "program": "our DFT code", "energy_above_hull_meV_per_atom": 4, "magnetic_order": "none"}, "notes_on_the_results": {"notes": ["VASP then ran DD-RSH-CAM on four of the defect's structures and on the perfect cell, with the atoms held. Those are the states that were stable in r²SCAN or might become so, with any other spin that lay lowest in PBEsol but that neither of the two could hold, and the hybrid hasn't tested any other charge. The valence-band top is the perfect cell's highest level, moved by r²SCAN's step from its k-point to the true top, and the gap of 2.4 eV is DD-RSH-CAM's by our DFT code. DD-RSH-CAM's share of exact exchange falls from 100% at short range to 13% at long range, which is the inverse of the crystal's electronic permittivity, and is half way between at 0.4 Å. In our tests DD-RSH-CAM gives Cu₂O its measured gap, but makes those of CuCl, CuBr and CuI 0.5 to 0.8 eV too wide.", "As the Fermi level rises through the gap, the defect's charge goes from +1 to 0. (+1/0) lies 0.03 eV above the valence-band top and 2.40 eV below the conduction-band bottom. No negative state was found to be stable in the gap.", "Counting from the valence-band top, the study from r²SCAN's energies, in HSE06's gap of 1.8 eV, has (+1/0) at 0.51 eV; (0/−1) at 1.79 eV. That puts (+1/0) 1.29 eV and (0/−1) 0.01 eV below HSE06's conduction-band bottom.", "At a charge of 0, with four unpaired electrons and 98% of the atoms' spin on one Fe, it has 4 Se at 2.46 Å, where Zn had 4 Se at 2.45 Å. At a charge of +1, with five unpaired electrons and 90% of the atoms' spin on one Fe, it has 4 Se at 2.43 Å, where Zn had 4 Se at 2.45 Å.", "In DD-RSH-CAM some of the charge is in a band at a charge of +2, so that state is left out.", "The level (+1/0) lies so near the valence-band top that the charge +1 may not be stable."]}, "run_times": {"this_property": ["Our DFT code, r²SCAN DFPT permittivity and Born charges with their ground state (8 atoms, 147 k-points, 8×8×8 k-mesh for the density and further k-points of its own for the field's response): 29 s on 16 vCPUs (AMD EPYC).", "Our DFT code, RPA@r²SCAN dielectric matrix at one q-point with its ground state (8 atoms, 4 k-points, 743 empty bands, 150 eV screening cutoff): 13 s on 16 vCPUs (AMD EPYC).", "Our DFT code, DD-RSH-CAM single point (8 atoms, 75 k-points): 38 s on 16 vCPUs (AMD EPYC).", "Our DFT code, r²SCAN single point (8 atoms, 75 k-points): 8 s on 4 vCPUs (Intel Xeon 6975P-C).", "Our DFT code, HSE06 single point (8 atoms, 75 k-points): 33 s on 16 vCPUs (AMD EPYC).", "Our DFT code, r²SCAN single point with band energies (8 atoms, 5×5×5 k-mesh, bands at 4 k-points): 11 s on 4 vCPUs (AMD EPYC).", "Our DFT code, r²SCAN DFPT Γ-point phonons, permittivity and Born charges with their ground state (8 atoms, 147 k-points, 8×8×8 k-mesh for the density and further k-points of its own for the field's response): 67 s on 16 vCPUs (AMD EPYC).", "pydefect, finite-size charge corrections, 27 runs: 2 to 3 s each on 4 vCPUs (AMD EPYC), summing to 62 s.", "Its runs, timed or not, include those on the perfect crystal, and the semilocal search for the defect's structures."]}}